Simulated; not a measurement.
{"formula": "Ba2NiTaO6", "space_group": "Fm-3m", "property": "plasma frequency and Fermi velocity", "method": {"name": "r²SCAN+U (U = 2.4 eV on Ni)", "program": "The DFT code and BoltzTraP2 26.3.1", "known_error": "In our tests on 28 metals, its plasma frequencies missed the measured ones by 13% in the median and were mostly too high, most of all in the magnets Fe and FeSn, at 1.7 and 2.6 times the measured."}, "notes": ["BoltzTraP2 interpolated the bands from 1728 irreducible k-points. The sums over the Fermi surface are at 300 K, without spin–orbit coupling. The plasma frequency is Drude's, unscreened. All electrons are taken to have one mean free path λ, which isn't calculated. Correlations that make electrons heavier are left out.", "These figures depend on the U, and this method can leave a real Mott insulator metallic.", "These are the figures of the magnetic order that is given, and can change much with that order.", "The remaining notes are on the crystal's structure and ground state.", "r²SCAN+U can choose the wrong magnetic order, or give one to a crystal that really has none."], "caution": "The crystal's structure or ground state is in some doubt; see the notes after the results.", "structure": {"cell": {"a": 8.064}, "sites": [["Ba", "8c", 0.25, 0.25, 0.25], ["Ni", "4a", 0, 0, 0], ["Ta", "4b", 0.5, 0.5, 0.5], ["O", "24e", 0.2533, 0, 0]], "relaxed_in": "r²SCAN+U (U = 2.4 eV on Ni)", "starting_structure": "a calculated one from the Open Quantum Materials Database"}, "values": {"plasma_frequency_eV": 2.64, "rms_fermi_velocity_1e5_m_per_s": 4.71, "resistivity_times_mean_free_path_1e-16_ohm_m2": 34.8, "spin_polarisation_of_current_percent": 100}, "ground_state": {"method": "r²SCAN+U", "program": "dft", "energy_above_hull_meV_per_atom": 68, "magnetic_order": "ferromagnetic"}, "notes_on_the_results": {"notes": ["The mean plasma frequency is 2.64 eV for the majority spin and 0.01 eV for the minority spin, which add in squares. In these sums the two spins have 0.16 and 0.00 states per eV and atom. With one relaxation time, the current's spin polarisation is 100%, in favour of the majority spin.", "The remaining notes are on the crystal's structure and ground state.", "The crystal's relaxation began in space group I4/mmm with 10 atoms in the primitive cell, and ended within 0.03 Å of the higher symmetry of space group Fm-3m.", "The crystal comes out as a metal with its U, which suits insulators: a U favours moments, and an order of charges or orbitals that would open a gap can be missed."]}, "run_times": {"this_property": ["r²SCAN+U single point with band energies, 9 runs (10 atoms, 9×9×9 k-mesh, spin-polarised): from 18 s (bands at 95 k-points) to 31 s (bands at 320 k-points) on 16 vCPUs, summing to 3.9 min.", "BoltzTraP2, band interpolation and Boltzmann transport, 4 runs (10 atoms, 12 bands): from 5 s (95 irreducible k-points) to 20 s (1,728 irreducible k-points) on 4 vCPUs (AMD EPYC), summing to 37 s.", "Together these used 65 vCPU-minutes."]}}